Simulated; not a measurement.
{"formula": "SbAsS3", "space_group": "Pnma", "property": "shifts of the vibrations at Γ with pressure", "method": {"name": "harmonic modes at Γ, from force constants by displacements in r²SCAN+rVV10, in cells with 2% less and more volume, with the shape and atoms relaxed", "program": "The DFT code, with our own scripts for the modes and their slopes", "known_error": "In our tests on 14 insulators without moments, half of 62 measured slopes, all under 10 cm⁻¹ per GPa, were met within 0.4, and nine in ten within 1.1."}, "notes": ["A Grüneisen parameter is −d ln ν/d ln V, and a slope is that times the frequency over the bulk modulus, both at zero pressure and 0 K.", "A line whose frequency is imaginary or zero is given no shift.", "Under 50 cm⁻¹ neither a Grüneisen parameter nor a slope counts as a value, since a small error in the forces can change them much.", "In our tests, two codes' Grüneisen parameters differed by up to 0.15 for lines above 170 cm⁻¹, and mostly by up to 0.4 for those from 90 to 150, and none under 90 was compared. For a line near 90 cm⁻¹ that pressure softens fast, they were −5.9 and −4.4.", "Polar modes are taken at their transverse frequencies.", "A negative frequency is an imaginary one.", "Wavevectors q are in the reciprocal axes of the conventional cell.", "The values leave out spin–orbit coupling.", "The remaining notes are on the crystal's structure and ground state.", "The gap in r²SCAN+rVV10 is typically 20 to 30% too narrow, by our tests."], "caution": "Some of these results are doubtful; see the notes after them.", "structure": {"cell": {"a": 11.289, "b": 3.71, "c": 11.301}, "sites": [["Sb", "4c", 0.175, 0.25, 0.025], ["As", "4c", 0.0451, 0.25, 0.6256], ["S", "4c", 0.1185, 0.25, 0.4399], ["S", "4c", 0.3207, 0.25, 0.196], ["S", "4c", 0.4353, 0.25, 0.6268]], "relaxed_in": "r²SCAN+rVV10", "starting_structure": "a calculated one from the Alexandria database"}, "values": {"highest_mode_slope_cm-1_per_GPa": null, "highest_mode_gruneisen_parameter": null, "least_gruneisen_parameter_of_modes_from_50_cm-1": null, "modes": [{"frequency_cm-1": -50, "symmetry": "Au", "allowed_in": "neither Raman nor infrared", "gruneisen_parameter": null, "slope_cm-1_per_GPa": null, "kinetic_energy_and_motion": "As 50%, S 34%, Sb 16%; stretches As–S"}, {"frequency_cm-1": -41, "symmetry": "B2u", "allowed_in": "infrared", "gruneisen_parameter": null, "slope_cm-1_per_GPa": null, "kinetic_energy_and_motion": "As 72%, S 20%; stretches As–S"}, {"frequency_cm-1": -3, "symmetry": "Au", "allowed_in": "neither Raman nor infrared", "gruneisen_parameter": null, "slope_cm-1_per_GPa": null, "kinetic_energy_and_motion": "As 47%, Sb 30%, S 23%"}, {"frequency_cm-1": 23, "symmetry": "B1u", "allowed_in": "infrared", "gruneisen_parameter": null, "slope_cm-1_per_GPa": null, "kinetic_energy_and_motion": "S 41%, Sb 33%, As 26%"}, {"frequency_cm-1": 33, "symmetry": "B1g", "allowed_in": "Raman", "gruneisen_parameter": null, "slope_cm-1_per_GPa": null, "kinetic_energy_and_motion": "As 96%"}, {"frequency_cm-1": 36, "symmetry": "B3g", "allowed_in": "Raman", "gruneisen_parameter": null, "slope_cm-1_per_GPa": null, "kinetic_energy_and_motion": "As 96%"}, {"frequency_cm-1": 43, "symmetry": "B2g", "allowed_in": "Raman", "gruneisen_parameter": null, "slope_cm-1_per_GPa": null, "kinetic_energy_and_motion": "Sb 68%, S 18%"}, {"frequency_cm-1": 46, "symmetry": "Ag", "allowed_in": "Raman", "gruneisen_parameter": null, "slope_cm-1_per_GPa": null, "kinetic_energy_and_motion": "Sb 73%"}, {"frequency_cm-1": 47, "symmetry": "B3u", "allowed_in": "infrared", "gruneisen_parameter": null, "slope_cm-1_per_GPa": null, "kinetic_energy_and_motion": "Sb 68%, S 29%"}, {"frequency_cm-1": 53, "symmetry": "B3u", "allowed_in": "infrared", "gruneisen_parameter": null, "slope_cm-1_per_GPa": null, "kinetic_energy_and_motion": "S 41%, As 37%, Sb 22%"}, {"frequency_cm-1": 59, "symmetry": "B3g", "allowed_in": "Raman", "gruneisen_parameter": null, "slope_cm-1_per_GPa": null, "kinetic_energy_and_motion": "Sb 85%"}, {"frequency_cm-1": 60, "symmetry": "B1g", "allowed_in": "Raman", "gruneisen_parameter": null, "slope_cm-1_per_GPa": null, "kinetic_energy_and_motion": "Sb 87%"}, {"frequency_cm-1": 69, "symmetry": "B1u", "allowed_in": "infrared", "gruneisen_parameter": null, "slope_cm-1_per_GPa": null, "kinetic_energy_and_motion": "Sb 53%, S 42%"}, {"frequency_cm-1": 77, "symmetry": "Ag", "allowed_in": "Raman", "gruneisen_parameter": null, "slope_cm-1_per_GPa": null, "kinetic_energy_and_motion": "Sb 61%, S 20%, As 18%"}, {"frequency_cm-1": 86, "symmetry": "B1u", "allowed_in": "infrared", "gruneisen_parameter": null, "slope_cm-1_per_GPa": null, "kinetic_energy_and_motion": "As 40%, Sb 36%, S 23%"}, {"frequency_cm-1": 90, "symmetry": "B2u", "allowed_in": "infrared", "gruneisen_parameter": null, "slope_cm-1_per_GPa": null, "kinetic_energy_and_motion": "S 63%, Sb 36%"}, {"frequency_cm-1": 91, "symmetry": "Au", "allowed_in": "neither Raman nor infrared", "gruneisen_parameter": null, "slope_cm-1_per_GPa": null, "kinetic_energy_and_motion": "S 58%, Sb 40%"}, {"frequency_cm-1": 91, "symmetry": "B2g", "allowed_in": "Raman", "gruneisen_parameter": null, "slope_cm-1_per_GPa": null, "kinetic_energy_and_motion": "Sb 66%, S 25%"}, {"frequency_cm-1": 93, "symmetry": "B3u", "allowed_in": "infrared", "gruneisen_parameter": null, "slope_cm-1_per_GPa": null, "kinetic_energy_and_motion": "S 44%, As 34%, Sb 23%"}, {"frequency_cm-1": 125, "symmetry": "B2g", "allowed_in": "Raman", "gruneisen_parameter": null, "slope_cm-1_per_GPa": null, "kinetic_energy_and_motion": "As 59%, S 21%, Sb 19%"}, {"frequency_cm-1": 128, "symmetry": "Ag", "allowed_in": "Raman", "gruneisen_parameter": null, "slope_cm-1_per_GPa": null, "kinetic_energy_and_motion": "As 61%, S 23%, Sb 15%"}, {"frequency_cm-1": 133, "symmetry": "B3u", "allowed_in": "infrared", "gruneisen_parameter": null, "slope_cm-1_per_GPa": null, "kinetic_energy_and_motion": "S 59%, As 27%"}, {"frequency_cm-1": 136, "symmetry": "B1u", "allowed_in": "infrared", "gruneisen_parameter": null, "slope_cm-1_per_GPa": null, "kinetic_energy_and_motion": "S 66%, As 30%"}, {"frequency_cm-1": 137, "symmetry": "Ag", "allowed_in": "Raman", "gruneisen_parameter": null, "slope_cm-1_per_GPa": null, "kinetic_energy_and_motion": "S 49%, As 45%"}, {"frequency_cm-1": 138, "symmetry": "B2g", "allowed_in": "Raman", "gruneisen_parameter": null, "slope_cm-1_per_GPa": null, "kinetic_energy_and_motion": "S 47%, As 44%"}, {"frequency_cm-1": 154, "symmetry": "B2g", "allowed_in": "Raman", "gruneisen_parameter": null, "slope_cm-1_per_GPa": null, "kinetic_energy_and_motion": "S 74%, As 20%"}, {"frequency_cm-1": 156, "symmetry": "Ag", "allowed_in": "Raman", "gruneisen_parameter": null, "slope_cm-1_per_GPa": null, "kinetic_energy_and_motion": "S 79%, Sb 15%"}, {"frequency_cm-1": 170, "symmetry": "B1g", "allowed_in": "Raman", "gruneisen_parameter": null, "slope_cm-1_per_GPa": null, "kinetic_energy_and_motion": "S 99%"}, {"frequency_cm-1": 172, "symmetry": "B3g", "allowed_in": "Raman", "gruneisen_parameter": null, "slope_cm-1_per_GPa": null, "kinetic_energy_and_motion": "S 99%"}, {"frequency_cm-1": 184, "symmetry": "Ag", "allowed_in": "Raman", "gruneisen_parameter": null, "slope_cm-1_per_GPa": null, "kinetic_energy_and_motion": "S 88%"}, {"frequency_cm-1": 186, "symmetry": "B2g", "allowed_in": "Raman", "gruneisen_parameter": null, "slope_cm-1_per_GPa": null, "kinetic_energy_and_motion": "S 92%"}, {"frequency_cm-1": 202, "symmetry": "Au", "allowed_in": "neither Raman nor infrared", "gruneisen_parameter": null, "slope_cm-1_per_GPa": null, "kinetic_energy_and_motion": "S 99%"}, {"frequency_cm-1": 203, "symmetry": "B2u", "allowed_in": "infrared", "gruneisen_parameter": null, "slope_cm-1_per_GPa": null, "kinetic_energy_and_motion": "S 99%"}, {"frequency_cm-1": 210, "symmetry": "B3g", "allowed_in": "Raman", "gruneisen_parameter": null, "slope_cm-1_per_GPa": null, "kinetic_energy_and_motion": "S 96%"}, {"frequency_cm-1": 211, "symmetry": "B1g", "allowed_in": "Raman", "gruneisen_parameter": null, "slope_cm-1_per_GPa": null, "kinetic_energy_and_motion": "S 95%"}, {"frequency_cm-1": 225, "symmetry": "B3u", "allowed_in": "infrared", "gruneisen_parameter": null, "slope_cm-1_per_GPa": null, "kinetic_energy_and_motion": "S 82%, As 16%"}, {"frequency_cm-1": 227, "symmetry": "B1u", "allowed_in": "infrared", "gruneisen_parameter": null, "slope_cm-1_per_GPa": null, "kinetic_energy_and_motion": "S 79%, As 18%"}, {"frequency_cm-1": 242, "symmetry": "B2u", "allowed_in": "infrared", "gruneisen_parameter": null, "slope_cm-1_per_GPa": null, "kinetic_energy_and_motion": "S 86%"}, {"frequency_cm-1": 243, "symmetry": "Au", "allowed_in": "neither Raman nor infrared", "gruneisen_parameter": null, "slope_cm-1_per_GPa": null, "kinetic_energy_and_motion": "S 87%"}, {"frequency_cm-1": 249, "symmetry": "B1u", "allowed_in": "infrared", "gruneisen_parameter": null, "slope_cm-1_per_GPa": null, "kinetic_energy_and_motion": "S 88%; stretches As–S"}, {"frequency_cm-1": 252, "symmetry": "B1g", "allowed_in": "Raman", "gruneisen_parameter": null, "slope_cm-1_per_GPa": null, "kinetic_energy_and_motion": "S 89%"}, {"frequency_cm-1": 252, "symmetry": "B3g", "allowed_in": "Raman", "gruneisen_parameter": null, "slope_cm-1_per_GPa": null, "kinetic_energy_and_motion": "S 89%"}, {"frequency_cm-1": 255, "symmetry": "B3u", "allowed_in": "infrared", "gruneisen_parameter": null, "slope_cm-1_per_GPa": null, "kinetic_energy_and_motion": "S 83%, As 16%; stretches As–S"}, {"frequency_cm-1": 274, "symmetry": "B1u", "allowed_in": "infrared", "gruneisen_parameter": null, "slope_cm-1_per_GPa": null, "kinetic_energy_and_motion": "S 75%"}, {"frequency_cm-1": 274, "symmetry": "B2g", "allowed_in": "Raman", "gruneisen_parameter": null, "slope_cm-1_per_GPa": null, "kinetic_energy_and_motion": "S 79%, As 19%; stretches As–S"}, {"frequency_cm-1": 277, "symmetry": "B3u", "allowed_in": "infrared", "gruneisen_parameter": null, "slope_cm-1_per_GPa": null, "kinetic_energy_and_motion": "S 77%"}, {"frequency_cm-1": 279, "symmetry": "Ag", "allowed_in": "Raman", "gruneisen_parameter": null, "slope_cm-1_per_GPa": null, "kinetic_energy_and_motion": "S 76%, As 22%; stretches As–S"}, {"frequency_cm-1": 294, "symmetry": "Ag", "allowed_in": "Raman", "gruneisen_parameter": null, "slope_cm-1_per_GPa": null, "kinetic_energy_and_motion": "S 91%"}, {"frequency_cm-1": 299, "symmetry": "B2g", "allowed_in": "Raman", "gruneisen_parameter": null, "slope_cm-1_per_GPa": null, "kinetic_energy_and_motion": "S 90%"}, {"frequency_cm-1": 306, "symmetry": "Ag", "allowed_in": "Raman", "gruneisen_parameter": null, "slope_cm-1_per_GPa": null, "kinetic_energy_and_motion": "S 80%"}, {"frequency_cm-1": 321, "symmetry": "B3u", "allowed_in": "infrared", "gruneisen_parameter": null, "slope_cm-1_per_GPa": null, "kinetic_energy_and_motion": "S 83%"}, {"frequency_cm-1": 324, "symmetry": "B2g", "allowed_in": "Raman", "gruneisen_parameter": null, "slope_cm-1_per_GPa": null, "kinetic_energy_and_motion": "S 78%, Sb 19%"}, {"frequency_cm-1": 334, "symmetry": "B1u", "allowed_in": "infrared", "gruneisen_parameter": null, "slope_cm-1_per_GPa": null, "kinetic_energy_and_motion": "S 83%, Sb 15%"}, {"frequency_cm-1": 351, "symmetry": "Ag", "allowed_in": "Raman", "gruneisen_parameter": null, "slope_cm-1_per_GPa": null, "kinetic_energy_and_motion": "S 78%, As 19%; stretches As–S"}, {"frequency_cm-1": 352, "symmetry": "B2g", "allowed_in": "Raman", "gruneisen_parameter": null, "slope_cm-1_per_GPa": null, "kinetic_energy_and_motion": "S 75%, As 24%; stretches As–S"}, {"frequency_cm-1": 376, "symmetry": "B1u", "allowed_in": "infrared", "gruneisen_parameter": null, "slope_cm-1_per_GPa": null, "kinetic_energy_and_motion": "S 69%, As 29%; stretches As–S"}, {"frequency_cm-1": 378, "symmetry": "B3u", "allowed_in": "infrared", "gruneisen_parameter": null, "slope_cm-1_per_GPa": null, "kinetic_energy_and_motion": "S 71%, As 25%; stretches As–S"}], "bulk_modulus_GPa": 22, "percent_change_of_axes_for_1_percent_of_volume": {"a": 0.26, "b": 0.07, "c": 0.67}}, "ground_state": {"method": "r²SCAN+rVV10", "program": "dft", "energy_above_hull_meV_per_atom": 36, "magnetic_order": "none"}, "notes_on_the_results": {"notes": ["An imaginary frequency means that in r²SCAN+rVV10 the crystal would distort along that vibration. Moving the atoms along the vibration at 50i cm⁻¹ would lower the space group to P2_12_12_1.", "No shift counts as a value, since the structure is unstable as calculated.", "Its harmonic spectrum, by frozen waves, has a mode of 58i cm⁻¹ at q = (0, 1/2, 1/2), so the crystal may distort at 0 K, and all of this is for the undistorted structure."]}, "run_times": {"this_property": ["r²SCAN+rVV10 relaxation in a fixed cell, 8 runs (20 atoms, 90 k-points): from 21 s (4 steps) to 37 s (7 steps) on 16 vCPUs (AMD EPYC), summing to 3.8 min.", "r²SCAN+rVV10 finite-difference Γ-point phonons with their ground state, 3 runs (20 atoms, 32 k-points): 97 s to 1.7 min each on 16 vCPUs (AMD EPYC), summing to 5.1 min.", "Together these used 2.4 vCPU-hours."]}}